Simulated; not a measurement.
{"formula": "TlPbBr2Cl", "space_group": "Cmcm", "property": "orbital make-up of the electronic states", "method": {"name": "r²SCAN+rVV10, with Löwdin's projections of the states", "program": "our DFT code", "known_error": "In our tests on 61 crystals, our DFT code and VASP agreed within 0.05 eV on a centre and 1 point on a share nine times in ten, but another choice of orbitals often changes a share by 10 to 60% of itself, and typically moves a centre by 0.1 eV, or by 0.3 for an early metal's d and 0.7 for a metal's p."}, "notes": ["Our DFT code projects the states on free atoms' orbitals, made orthogonal by Löwdin's method, and our own script averages over energy, so counts and shares are approximate.", "A shell's centre is the mean energy of the middle 80% of its filled states, over all its element's atoms, and its marks are the means around their 10% and 90% points. Its count includes its share of the bonds, so a formally empty shell has one too.", "Energies are from the valence-band top, and states are counted down to −17 eV. A shell may have gaps between its marks, so its centre is a mean and needn't be a level. Weight in a distant band can pull a mark far out, and the centre too.", "The shares of the highest filled and the lowest empty state are means over any states that are degenerate with them. Those within 0.3 eV can differ, since a flatter band nearby can outweigh that state.", "The rest of the states lies in shells that aren't named, such as most elements' outer s, or in no orbital, as between the atoms.", "These states are calculated without spin–orbit coupling, which would split Br 4p, Pb 6p and Tl 6p.", "The remaining notes are on the crystal's structure and ground state.", "Without spin–orbit coupling, the gap in r²SCAN+rVV10 of a halide of Tl or Pb is typically about 10% too narrow.", "With spin–orbit coupling a gap in r²SCAN+rVV10 is usually too narrow, so it needn't be nearer the real one than the gap without."], "structure": {"cell": {"a": 4.378, "b": 14.022, "c": 10.629}, "sites": [["Tl", "4c", 0, 0.2609, 0.25], ["Pb", "4a", 0, 0, 0], ["Br", "8f", 0, 0.3568, 0.557], ["Cl", "4c", 0, 0.9238, 0.25]], "relaxed_in": "r²SCAN+rVV10", "starting_structure": "a calculated one, made by putting other elements into a structure from the Materials Project or the Crystallography Open Database and relaxing it with the learned potential PET-OMat"}, "values": {"filled_shells": {"Tl 6s": {"electrons_per_atom": 2.0, "centre_eV": -3.31, "lower_mark_eV": -4.5, "upper_mark_eV": -0.5}, "Tl 6p": {"electrons_per_atom": 0.8, "centre_eV": null, "lower_mark_eV": null, "upper_mark_eV": -1.3}, "Pb 6s": {"electrons_per_atom": 2.0, "centre_eV": -6.31, "lower_mark_eV": -7.8, "upper_mark_eV": -0.5}, "Pb 6p": {"electrons_per_atom": 1.3, "centre_eV": null, "lower_mark_eV": null, "upper_mark_eV": -1.7}, "Br 4p": {"electrons_per_atom": 5.4, "centre_eV": -1.59, "lower_mark_eV": -3.3, "upper_mark_eV": -0.5}, "Cl 3p": {"electrons_per_atom": 5.5, "centre_eV": -2.17, "lower_mark_eV": -3.9, "upper_mark_eV": -1.0}}, "shares_within_0.3_eV_of_the_valence_band_top_percent": {"Br 4p": 61, "Pb 6s": 14, "Cl 3p": 13, "Tl 6s": 9, "Tl 6p": 1, "Pb 6p": 1, "the rest": 1}, "shares_within_0.3_eV_of_the_conduction_band_bottom_percent": {"Pb 6p": 58, "Tl 6p": 24, "Br 4p": 4, "Cl 3p": 1, "Tl 6s": 1, "the rest": 13}, "shares_of_the_highest_filled_state_percent": {"Br 4p": 61, "Pb 6s": 21, "Cl 3p": 18}, "shares_of_the_lowest_empty_state_percent": {"Pb 6p": 61, "Tl 6p": 23, "Br 4p": 1, "the rest": 14}}, "ground_state": {"method": "r²SCAN+rVV10", "program": "our DFT code", "energy_above_hull_meV_per_atom": 19, "magnetic_order": "none"}, "notes_on_the_results": {"notes": ["Part of Tl 6p lies far down, among the s bands, which pull its lower mark down to −14.2 eV, and can pull its centre too, which comes out at −4.45 eV, so neither is given as a value.", "Part of Pb 6p lies far down, among the s bands, which pull its lower mark down to −14.1 eV, and can pull its centre too, which comes out at −3.97 eV, so neither is given as a value."]}, "run_times": {"this_property": ["Our DFT code, r²SCAN+rVV10 single point with density of states (10 atoms, 108 k-points, 1,014-point k-mesh for the density of states): 35 s on 16 vCPUs (Intel Xeon)."]}}